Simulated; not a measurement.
{"property": "core-level binding energies and their shifts (XPS)", "surface": "bare α-Al₂O₃(0001)", "species": "SnCl4 (tin tetrachloride), after a reaction on the surface. It is split into Cl3Sn (bonded to the surface's Al and O) and Cl (bonded to the surface's Al). Within the adsorbate 1 Sn–Cl bond opened.", "structure_from": "r²SCAN+rVV10 in our DFT code relaxed it, after a search with a learned potential. That search was for the whole adsorbate and met this product on the way, so other products may lie lower, and the barrier to it wasn't calculated. In that functional it lies at -4.16 eV from the clean slab and the free adsorbate.", "series": ["Core levels of the products of the adsorption of the compounds MCl4 on bare α-Al₂O₃(0001), changing the central atom M", "Core levels of the products of the adsorption of SnCl4 on bare oxides, changing the oxide", "Core levels of the products of the adsorption of SnCl4 on α-Al₂O₃(0001), changing how the surface is ended"], "slab": "The slab was cut from the bulk crystal, with 4 Al–O₃–Al layers, of which the lowest is held. Its back is bare and relaxed. Here its cell has 56 Al, 84 O, Sn and 4 Cl in all, on 1.37 nm², which makes 0.73 of the added species per nm².", "definition": "A binding energy is the energy that takes one electron out of that atom's core shell, with the other electrons relaxed and the nuclei held, as in the main line of an X-ray photoelectron spectrum (XPS). It counts from the clean face's vacuum level, with the substrate's own lines held where they are on the clean face, as spectra are aligned in practice. A measured spectrum counts from the sample's Fermi level, and so lies several eV lower, so it's the distances between the lines here, the substrate's included, that compare with one. A shift is this line less the other, so that a positive one is a higher binding energy. Its initial-state part is the change in the depth of the shell's Kohn–Sham level without a hole, and its final-state part is the rest, which is negative where the hole is better screened. Satellites, multiplets and vibrations are left out.", "method": "Plane-wave PAW DFT in VASP 6.6.1, in r²SCAN, HSE06 and PBEsol, all on that one structure, with a cutoff of 450 eV, real-space projectors, Gaussian smearing of 0.05 eV, the Γ point, and the Coulomb kernel cut off across the vacuum. The PAW files are Al_GW, O, Sn_d and Cl_GW. Each energy is the difference of two self-consistent total energies, with and without the hole (ΔSCF). The hole is spherical and has no spin, and the rest of the core is frozen. The runs have no spin. The electron leaves the slab. Our own classical correction turns the thin slab, with a hole in every cell, into a thick solid with one hole. It treats the hole as a charge in a layered dielectric (after Komsa and Pasquarello, Phys. Rev. Lett. 110, 095505, 2013), whose permittivity is the slab's own answer to a field in r²SCAN. With a hole the bands' fillings are held, with few or no empty bands, so VASP's warnings of too few bands and of their order are expected. The energy is minimised until a step gains under 3 meV, or for at most 16 steps (twice, if those still gain over 30), in PBEsol from the ground state's orbitals, and then in each other functional from the last one's. That aims at the state which grows out of the ground state, though where the hole pulls an empty level down, electrons can drift into it. Charges are Bader's, from critic2, and count the hole's own. They're only a rough guide to a shift, since a hole makes its atom's basin swell, and the border between two atoms of one element moves easily. So a species' gain of Bader electrons overstates what the hole draws from the slab, most of all where its atom is bonded to the surface. A bond here is a distance within about 0.4 Å of the sum of two covalent radii.", "scale": "The calculation gives only differences, so each functional is made to match one measured line of each element, which no shift depends on: Sn 3d5/2 at 484.9 eV from the Fermi level in white tin (as given by the X-Ray Data Booklet), with HSE06 made to match r²SCAN on SnMe4 gas instead; Cl 2p3/2 at 207.39 eV in HCl gas (as given by Beach, 1985); O 1s at 539.9 eV in H2O gas (as given by Ozaki et al., 2016); Al 2p3/2 at 72.7 eV from the Fermi level in aluminium (as given by Preobrajenski et al., 2021), with HSE06 made to match r²SCAN on AlCl3 gas instead. ", "known_errors": "Our lab check was on OH, water and small molecules on oxides, half of them on TiO₂. r²SCAN missed 14 measured shifts between two lines of one element in one sample by 0.30 eV on average, or 11% of their mean size (HSE06 by 0.31 eV and PBEsol by 0.29 eV), and by 1.1 at most, and had the right sign in 14 of the 14 of 0.2 eV or more. It missed 4 distances between lines of unlike elements by 0.34 eV on average, or 0.16% (HSE06 by 0.26 eV and PBEsol by 0.53 eV), and by 0.5 at most. That met our own marks. It had no case like this one, with such a species on this sort of substrate, so these values' errors may be larger. The scale of Sn and Al is set in a metallic crystal, and carries over to other materials less well. On such scales r²SCAN's binding energies of gases were off from measurements by -0.1 to +0.1 eV for Sn, -1.2 to -0.3 eV for Ti, -1.1 to -0.3 eV for Cr, +0.3 to +0.4 eV for Fe and +0.2 to +0.9 eV for Co (at most 0.3%), and no other element was tested. A distance between such a line and another element's has that error too, and shifts between like compounds should be surer. On the molecules by which we chose the PAW files, r²SCAN's shifts differed on average from those of all-electron PySCF, whose whole core relaxes, by 0.03 eV for Sn (1%; 5 molecules; 0.17 eV in the final-state part alone), 0.09 eV for Cl (3%; 7 molecules; 0.03 eV in the final-state part alone), 0.03 eV for O (2%; 8 molecules; 0.05 eV in the final-state part alone) and 0.15 eV for Al (6%; 6 molecules; 0.09 eV in the final-state part alone). In tests on a few insulators and semiconductors, a line moved by 0.03 eV on average and 0.16 at most with the holes twice as far apart, at the same coverage (21 holes, in PBEsol); by 0.03 eV on average and 0.10 at most with a thicker slab (9 holes, in PBEsol); by 0.01 eV on average and 0.08 at most with a finer k-mesh (15 holes, in PBEsol); by 0.03 eV on average and 0.13 at most with a cutoff of 600 eV and exact projectors (9 holes, in r²SCAN). Between our thin slabs of one compound, the distance of the substrate's own lines from each other varies by up to about 0.4 eV (0.7 in SrTiO₃). No shift of a surface species from a free molecule was checked against measurements, and such a one also has the error of the face's vacuum level. The lines are for this coverage, and include the field of the species in the other cells. In three PBEsol tests outside metals, a quarter of the coverage moved a line by 0.14 to 0.37 eV, or 14 to 27% of the species' change to the vacuum level. A line also depends on its structure: bonds 0.02 Å shorter moved one molecule's Hf 4f by 0.22 eV.", "substrate": {"about": "Its own lines are of a hole on one atom near the clean slab's middle, which is only 3 Å under its outermost atoms, moved by their initial-state shifts to the mean of that element's atoms there.", "binding_energy_eV": {"Al 2p3/2": {"r²SCAN": 78.69, "HSE06": 78.57, "PBEsol": 78.47}, "O 1s": {"r²SCAN": 535.34, "HSE06": 535.24, "PBEsol": 535.46}}, "electronic_permittivity_in_the_slab's_middle_in_r²SCAN": 3.2, "change_of_the_vacuum_level_from_the_clean_face's_in_r²SCAN_eV": 0.35}, "lines": [{"line": "Sn 3d5/2", "atom": "Sn1", "which_is": "Sn in Cl3Sn, bonded to 3 Cl, and to 3 O of the surface", "atoms_like_it_with_itself": 1, "bond_lengths_ang": {"Cl": [2.45, 2.45, 2.45], "surface O": [2.06, 2.06, 2.06]}, "height_over_the_clean_face's_outermost_heavy_atom_ang": 1.4, "binding_energy_eV": {"r²SCAN": null, "HSE06": null, "PBEsol": null}}, {"line": "Cl 2p3/2", "atom": "Cl2", "which_is": "Cl in Cl3Sn, bonded to Sn, and to Al of the surface", "atoms_like_it_with_itself": 3, "bond_lengths_ang": {"Sn": [2.45], "surface Al": [2.37]}, "height_over_the_clean_face's_outermost_heavy_atom_ang": 2.6, "doubt": "Its energy was slow to settle, probably as electrons drifted into a level that the hole pulls down. So every functional's value may include some or all of that transfer, and a measured line may be split, or lie higher. ", "binding_energy_eV": {"r²SCAN": 205.76, "HSE06": 205.8, "PBEsol": 205.65}, "shifts": [{"from": "free SnCl4's Cl bonded to Sn", "eV": {"r²SCAN": -0.51, "HSE06": -0.48, "PBEsol": -0.61}, "initial-state_part_in_r²SCAN_eV": 0.57, "final-state_part_in_r²SCAN_eV": -1.08}], "in_r²SCAN": {"bader_charge_without_and_with_the_hole_e": [-0.62, 0.05], "species'_gain_of_bader_electrons_with_the_hole": 0.29, "correction_for_the_hole's_images_already_included_eV": 2.39}}, {"line": "Cl 2p3/2", "atom": "Cl3", "which_is": "Cl, bonded to Al of the surface", "atoms_like_it_with_itself": 1, "bond_lengths_ang": {"surface Al": [2.14]}, "height_over_the_clean_face's_outermost_heavy_atom_ang": 2.6, "binding_energy_eV": {"r²SCAN": 202.98, "HSE06": 202.96, "PBEsol": 203.03}, "shifts": [{"from": "free SnCl4's Cl bonded to Sn", "eV": {"r²SCAN": -3.29, "HSE06": -3.33, "PBEsol": -3.23}, "initial-state_part_in_r²SCAN_eV": -2.97, "final-state_part_in_r²SCAN_eV": -0.32}], "in_r²SCAN": {"bader_charge_without_and_with_the_hole_e": [-0.85, 0.03], "species'_gain_of_bader_electrons_with_the_hole": 0.13, "correction_for_the_hole's_images_already_included_eV": 2.5}}, {"line": "O 1s", "atom": "O4", "which_is": "surface O bonded to 3 Al, and to Sn of the species", "atoms_like_it_with_itself": 3, "bond_lengths_ang": {"Al": [1.8, 1.91, 2.13], "species Sn": [2.06]}, "height_over_the_clean_face's_outermost_heavy_atom_ang": -0.1, "binding_energy_eV": {"r²SCAN": 536.93, "HSE06": 536.88, "PBEsol": 536.98}, "shifts": [{"from": "the substrate's own line", "eV": {"r²SCAN": 1.59, "HSE06": 1.64, "PBEsol": 1.52}, "initial-state_part_in_r²SCAN_eV": 1.75, "final-state_part_in_r²SCAN_eV": -0.16}], "in_r²SCAN": {"bader_charge_without_and_with_the_hole_e": [-1.55, -0.93], "correction_for_the_hole's_images_already_included_eV": 2.24}}, {"line": "Al 2p3/2", "atom": "Al5", "which_is": "surface Al bonded to 3 O, and to Cl of the species", "atoms_like_it_with_itself": 1, "bond_lengths_ang": {"O": [1.76, 1.76, 1.77], "species Cl": [2.14]}, "height_over_the_clean_face's_outermost_heavy_atom_ang": 0.5, "binding_energy_eV": {"r²SCAN": 77.89, "HSE06": 77.82, "PBEsol": 77.78}, "shifts": [{"from": "the substrate's own line", "eV": {"r²SCAN": -0.8, "HSE06": -0.75, "PBEsol": -0.7}, "initial-state_part_in_r²SCAN_eV": -1.11, "final-state_part_in_r²SCAN_eV": 0.31}], "in_r²SCAN": {"bader_charge_without_and_with_the_hole_e": [2.47, 2.9], "correction_for_the_hole's_images_already_included_eV": 2.29}}, {"line": "Al 2p3/2", "atom": "Al6", "which_is": "surface Al bonded to 3 O, and to Cl of the species", "atoms_like_it_with_itself": 3, "bond_lengths_ang": {"O": [1.68, 1.69, 1.8], "species Cl": [2.36]}, "height_over_the_clean_face's_outermost_heavy_atom_ang": 0.3, "binding_energy_eV": {"r²SCAN": 79.49, "HSE06": 79.44, "PBEsol": 79.29}, "shifts": [{"from": "the substrate's own line", "eV": {"r²SCAN": 0.79, "HSE06": 0.87, "PBEsol": 0.82}, "initial-state_part_in_r²SCAN_eV": 0.54, "final-state_part_in_r²SCAN_eV": 0.25}], "in_r²SCAN": {"bader_charge_without_and_with_the_hole_e": [2.46, 2.87], "correction_for_the_hole's_images_already_included_eV": 2.25}}], "agreement_of_the_functionals": {"shifts_whose_sign_they_agree_on": 5, "shifts_whose_sign_they_disagree_on": 0, "their_mean_span": "0.11 eV, or 8% of the shifts' mean size"}, "clean_face's_top_atoms'_binding_energies_in_r²SCAN_eV": ["Al bonded to 3 O, 0.0 Å deep: 79.04", "O bonded to 3 Al, 0.1 Å deep: 535.48", "Al bonded to 6 O, 1.0 Å deep: 78.19", "Al bonded to 6 O, 1.3 Å deep: 78.65"], "structure": {"about": "In Å, with z along the outward normal. The atoms with lines are numbered, and the rest of the species and the slab's nearest atoms follow.", "cell_ang": [[12.576, 0.0, 0.0], [-6.288, 10.891, 0.0], [0.0, 0.0, 20.0]], "atoms": ["Sn1 0.00 0.00 0.00", "Cl2 -1.55 1.47 1.20", "Cl3 1.80 5.10 1.29", "O4 1.39 -0.50 -1.44", "Al5 1.79 5.16 -0.85", "Al6 2.80 0.56 -1.04", "Cl -0.51 -2.07 1.21", "Cl 2.04 0.60 1.20", "O 4.28 -0.09 -1.48", "O 2.39 2.12 -1.54", "O 3.29 4.58 -1.55", "O 1.53 6.77 -1.52", "O 0.52 4.12 -1.51", "Al 1.79 -2.10 -2.39", "O -0.27 1.44 -1.45", "O -1.12 -0.97 -1.43", "Al 0.00 0.01 -2.96", "Al -1.88 2.13 -1.04", "Al -0.92 -2.72 -1.03", "O 0.40 -1.60 -3.66", "O 2.88 -1.10 -3.60", "O 3.28 -2.48 -1.47", "O 0.65 -3.15 -1.53", "O 1.17 1.14 -3.67", "Al 5.39 1.03 -2.36", "O 4.98 2.54 -1.48", "O 4.00 1.51 -3.65", "Al 0.92 2.65 -2.39", "Al 4.43 5.67 -2.35", "Al 0.03 7.21 -2.33", "Al 3.57 3.12 -2.64", "O -2.21 -3.68 -1.48"]}, "run_times": ["the ground state of a slab in VASP, in PBEsol and then r²SCAN and then HSE06, with its answer to a field (145 atoms): 2,213 s on 16 vCPUs (Intel Xeon).", "a core hole of a slab in VASP, in PBEsol and then r²SCAN and then HSE06, 6 runs (145 atoms): 933 to 1,687 s each on 16 vCPUs (AMD EPYC)."]}